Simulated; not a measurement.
{"formula": "BaYbSi4N7", "space_group": "P6_3mc", "property": "relaxed structure and formation energy", "method": {"name": "r²SCAN", "program": "dft", "known_error": "On compounds other than oxides and halides in our tests, it missed measured formation enthalpies by 0.06 eV per atom and volumes by 1.6% on average."}, "notes": ["A learned potential took the relaxation's first steps, and DFT finished it. No distortion of lower symmetry was looked for, except any that an order of spins or orbitals brings, so the crystal may be unstable against one.", "The values with spin–orbit coupling rest on a further run, with no atom moved and the spins started along c. All the others leave it out.", "The hull is built from a list of measured and predicted phases of these elements, in the same method. Most of those were relaxed by a learned potential and then loosely by DFT, which in a few left the potential's cell as it was.", "A label such as Si1 counts that element's sites, in the structure's order.", "The formation energy is relative to bcc Ba, fcc Yb, diamond Si and N₂ molecules.", "Our list of phases has no other structure of this formula, so none was compared.", "r²SCAN binds trivalent Yb too weakly, by about 0.6 eV for each Yb atom beyond its usual error, and divalent YbCl₂ by 0.4, in our tests against measurement. It also puts Yb's filled 4f levels too high, which narrows the gap of a compound of divalent Yb or closes it.", "Beside the open 4f shell of trivalent Ce, Eu or Yb, the gap in r²SCAN usually opens at the 4f levels, and was 4 to 8 times too narrow in our tests on five oxides.", "r²SCAN can choose the wrong magnetic order, or give one to a crystal that really has none."], "caution": "Some of these results are doubtful; see the notes after them.", "structure": {"cell": {"a": 6.024, "c": 9.819}, "sites": [["Ba", "2b", "1/3", "2/3", 0], ["Yb", "2b", "1/3", "2/3", 0.3736], ["Si", "2a", 0, 0, 0.4508], ["Si", "6c", 0.1741, 0.8259, 0.6837], ["N", "2a", 0, 0, 0.2596], ["N", "6c", 0.1536, 0.8464, 0.5104], ["N", "6c", 0.4885, 0.5115, 0.7372]], "relaxed_in": "r²SCAN", "before_relaxation": {"source": "a calculated one from the Materials Project", "space_group": "P6_3mc", "cell": {"a": 6.132, "c": 9.931}, "sites": [["Ba", "2b", "1/3", "2/3", 0], ["Yb", "2b", "1/3", "2/3", 0.371], ["Si", "2a", 0, 0, 0.4506], ["Si", "6c", 0.1746, 0.8254, 0.6833], ["N", "2a", 0, 0, 0.2619], ["N", "6c", 0.1503, 0.8497, 0.5119], ["N", "6c", 0.4871, 0.5129, 0.732]]}}, "values": {"formation_energy_eV_per_atom": -1.41, "energy_above_hull_meV_per_atom": 0, "cohesive_energy_eV_per_atom": 5.74, "band_gap_eV": 0.42, "gap_is_direct": true, "least_direct_gap_eV": 0.42, "density_g_per_cm3": 5.61, "volume_Å3_per_atom": 11.87, "magnetic_order": "ferromagnetic", "kind_of_order_is_decided_in_this_method": false, "net_moment_μB_per_formula_unit": 1.0, "formation_energy_with_spin_orbit_eV_per_atom": -1.42, "band_gap_with_spin_orbit_eV": 0.48, "dimensions_of_bonding": 3, "is_polar": true, "nearest_neighbours_Å": {"Si–N": 1.71, "Yb–N": 2.29, "Ba–N": 2.98}, "neighbours": {"Ba": "12 N (3 at 2.98, 6 at 3.02 and 3 at 3.05 Å) [BaN₁₂ anticuboctahedron]", "Yb": "6 N (3 at 2.29 and 3 at 2.31 Å) [YbN₆ octahedron]", "Si1": "4 N (3 at 1.71 and 1 at 1.88 Å) [SiN₄ tetrahedron, uneven bonds]", "Si2": "4 N (1 at 1.71, 2 at 1.72 and 1 at 1.96 Å) [SiN₄ tetrahedron, uneven bonds, angles 105 to 111°]", "N1": "4 Si (1 at 1.88 and 3 at 1.96 Å)", "N2 and N3": "2 Si at 1.71 to 1.72 Å (113 to 117° apart), 1 Yb at 2.29 to 2.31 Å and 2 Ba at 2.98 to 3.05 Å"}, "shortest_distances_of_other_pairs_Å": {"Si–Si": 2.88, "Yb–Si": 3.47, "Ba–Si": 3.51, "Ba–Yb": 3.67}, "lowest_mixture_of_other_formulas": [{"formula": "Ba2Si5N8", "space_group": "Pmn2_1", "share_of_atoms": 0.449, "formation_energy_eV_per_atom": -1.373, "structure_is_from": "the Materials Project"}, {"formula": "BaSi7N10", "space_group": "Pc", "share_of_atoms": 0.308, "formation_energy_eV_per_atom": -1.343, "structure_is_from": "the Materials Project"}, {"formula": "Yb2SiN3", "space_group": "Cmce", "share_of_atoms": 0.231, "formation_energy_eV_per_atom": -1.574, "structure_is_by_analogy": true}, {"formula": "N2", "space_group": "Pa-3", "share_of_atoms": 0.013, "formation_energy_eV_per_atom": -0.016, "structure_is_from": "the Materials Project"}], "energy_above_that_mixture_meV_per_atom": -17}, "notes_on_the_results": {"notes": ["Opposed spins lay about as low or lower in the rougher runs, and that order may not have been relaxed in the structure by which parallel spins then gained, so the kind of order isn't decided.", "Through its 12 N, Ba shares faces with 4 Yb, edges with 12 Si, and corners with 12 Ba. Through its 6 N, Yb shares faces with 4 Ba, and corners with 12 Si. Through its 4 N, each Si shares edges with 3 Ba, and corners with 3 Yb and 6 Si (Si–N–Si 106 to 117°).", "The relaxed crystal is itself among the listed phases, one from the Materials Project, and the Materials Project or the COD lists a sample in its space group.", "The band gap is direct, at M. Both edges of the gap belong to the minority spin.", "Spin–orbit coupling changes the gap by at most a third, and on average narrows the direct gaps by under a third of the least one, so the bands are taken not to be inverted by it."]}, "run_times": {"relaxation_and_ground_state": ["r²SCAN single point, 7 runs (26 atoms): from 25 s (144 k-points, light settings) to 78 s (48 k-points, spin-polarised, light settings) on 4 vCPUs (AMD EPYC), summing to 6.3 min.", "r²SCAN single point, 17 runs (spin-polarised): from 54 s (26 atoms, 144 k-points, light settings) to 26 min (52 atoms, 72 k-points) on 16 vCPUs, summing to 2.2 h.", "r²SCAN relaxation, 4 runs (spin-polarised): from 3.5 min (26 atoms, 144 k-points, 8 steps) to 11 min (52 atoms, 45 k-points, 6 steps) on 16 vCPUs (AMD EPYC), summing to 25 min.", "r²SCAN relaxation, 2 runs (52 atoms, spin-polarised): 13 min (45 k-points, 2 steps) and 25 min (60 k-points, 7 steps) on 32 vCPUs (AMD EPYC).", "r²SCAN single point, with its SCF unconverged, 2 runs (52 atoms, 72 k-points, spin-polarised): 9.9 min (light settings) and 13 min on 16 vCPUs (AMD EPYC).", "r²SCAN relaxation, with its SCF unconverged, 2 runs (52 atoms, spin-polarised): 6.8 min (60 k-points) and 9.8 min (45 k-points) on 16 vCPUs (AMD EPYC).", "r²SCAN single point with band energies, 3 runs (26 atoms, spin-polarised): from 42 s (48 k-points, bands at 13 k-points) to 2.0 min (120 k-points, bands at 94 k-points) on 16 vCPUs (AMD EPYC), summing to 4.3 min.", "r²SCAN+SOC single point with band energies, 2 runs (26 atoms, 48 k-points): 4.3 min (bands at 13 k-points) and 11 min (with a search for the band edges over many further k-points) on 16 vCPUs (AMD EPYC).", "Together these used 78 vCPU-hours."]}}